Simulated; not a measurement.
{"formula": "Ti5CuGa4", "space_group": "P4/mmm", "property": "magnetic ground state among collinear orders", "method": {"name": "r²SCAN", "program": "dft", "known_error": "On metals with no moment on V to Ni or in an f shell in our tests, it told rightly whether a magnet has a net moment or is an antiferromagnet in 4 of 7, gave moments to 7 of 18 that have no magnetic order, and made weak magnets' moments several times too large. Its competing phases and elements may have used any of our builds. Put on one zero, their energies agreed within 0.13 meV per atom in nine of ten, but about one magnetic run in fifty ended in another state."}, "notes": ["The moments are spins alone, and a site's is that within a sphere whose radius is about 0.4 of its atom's shortest bond.", "A label such as Ti1 counts that element's sites, in the structure's order.", "r²SCAN can give a metal moments that are too large, or that the real one lacks, and can choose the wrong order."], "caution": "Some of these results are doubtful; see the notes after them.", "values": {"magnetic_order": "antiferromagnetic", "kind_of_order_is_decided_in_this_method": true, "net_moment_μB_per_formula_unit": 0.0, "site_moments_μB": {"Ti1": [0.11, -0.11], "Ti3": [0.64, -0.64], "Cu": [0.05, -0.05, 0.0]}, "list_of_orders": [{"order": "parallel spins", "energy_meV_per_magnetic_atom": 0}, {"order": "spins opposed in none of the Ti3–Ti3 pairs at 2.79 Å, none at 3.65 Å and all at 15.86 Å", "energy_meV_per_magnetic_atom": 0.2}, {"order": "the ground state's order (spins opposed in 1/4 of the Ti3–Ti3 pairs at 2.79 Å, none at 3.65 Å and none at 15.86 Å)", "energy_meV_per_magnetic_atom": 0.6}, {"order": "spins opposed in none of the Ti3–Ti3 pairs at 2.79 Å, all at 3.65 Å and none at 15.86 Å", "energy_meV_per_magnetic_atom": 1.2}]}, "structure": {"cell": {"a": 2.791, "c": 19.521}, "sites": [["Ti", "1a", 0, 0, 0], ["Ti", "2g", 0, 0, 0.2033], ["Ti", "2g", 0, 0, 0.406], ["Cu", "1d", 0.5, 0.5, 0.5], ["Ga", "2h", 0.5, 0.5, 0.1016], ["Ga", "2h", 0.5, 0.5, 0.3043]], "relaxed_in": "r²SCAN", "starting_structure": "a calculated one from the Alexandria database"}, "ground_state": {"method": "r²SCAN", "program": "dft", "energy_above_hull_meV_per_atom": 31}, "notes_on_the_results": {"notes": ["By their coarse meshes of k-points, the list's energies can be several meV off.", "Spins are opposed in 1/4 of the Ti3–Ti3 pairs at 2.79 Å and in none at 3.67 Å. The spins form (100) layers 2.8 Å apart, two up and two down.", "This is the lowest state found from 14 collinear starts. The list's distances and energies, per magnetic atom, are from rougher runs with fewer k-points, on the structure relaxed from parallel spins. With the two compared states relaxed and with the full k-points, this state lies 4.6 meV per magnetic atom below parallel spins. The list leaves out further states, from +1.3 up. The atoms that count as magnetic here are 2/5 of the Ti.", "In its magnetic order, a distortion strains the crystal by up to 0.3% and shifts atoms by up to 0.02 Å, which is averaged out in the structure that is given."]}}